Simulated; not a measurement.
{"formula": "MgMn3TiO8", "space_group": "Cm", "property": "altermagnetism and spin splitting", "method": {"name": "r²SCAN+U (U = 1.7 eV on Mn and 1.4 eV on Ti)", "program": "dft", "known_error": "Its classing of a given order agreed with a second analysis for all 137 antiferromagnets in our tests, so it is as sure as the calculated order and structure."}, "notes": ["These values belong to the calculated collinear order, which may well not be the real one, and another order would have others.", "The remaining notes are on the crystal's structure and ground state.", "In our tests on oxides, the gap in r²SCAN with a U missed measured ones by 0.5 eV on average, and was about as often too wide as too narrow.", "r²SCAN+U can choose the wrong magnetic order, or give one to a crystal that really has none."], "caution": "The crystal's structure or ground state is in some doubt; see the notes after the results.", "structure": {"cell": {"a": 10.506, "b": 5.764, "c": 5.779, "beta": 122.88}, "sites": [["Mg", "2a", 0, 0, 0], ["Mn", "2a", 0.366, 0, 0.6158], ["Mn", "4b", 0.1149, 0.2548, 0.618], ["Ti", "2a", 0.3658, 0, 0.1318], ["O", "2a", 0.1336, 0, 0.8582], ["O", "2a", 0.1399, 0, 0.4154], ["O", "2a", 0.5802, 0, 0.8067], ["O", "2a", 0.5901, 0, 0.377], ["O", "4b", 0.3641, 0.2175, 0.374], ["O", "4b", 0.3656, 0.2255, 0.8669]], "relaxed_in": "r²SCAN+U (U = 1.7 eV on Mn and 1.4 eV on Ti)", "starting_structure": "a calculated one from the Materials Project"}, "values": {"is_altermagnet": false, "largest_spin_moment_within_a_sphere_μB": 3.31}, "ground_state": {"method": "r²SCAN+U", "program": "dft", "energy_above_hull_meV_per_atom": 92, "magnetic_order": "antiferromagnetic"}, "notes_on_the_results": {"notes": ["In the calculated order, spins are opposed in all of the Mn2–Mn2 pairs at 2.83 Å and in all at 2.94 Å. An element's sites are numbered as they come in the structure. The real crystal's pattern can be another.", "It isn't an altermagnet, since a translation takes one spin's atoms to the other's, which makes the two spins' bands the same at every k-point. None of the orders that were searched is one.", "The remaining notes are on the crystal's structure and ground state.", "In rougher runs, whose k-points may differ, another magnetic order lies level with the one that is given, and has a gap in r²SCAN+U that is about 0.4 eV narrower.", "In its magnetic order, a distortion shifts atoms by up to 0.02 Å, which is averaged out in the structure that is given."]}}